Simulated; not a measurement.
{"material": "amorphous Ge₂₈S₅₆Se₁₆", "nominal_atomic_percent": {"Ge": 28.0, "S": 56.0, "Se": 16.0}, "how_its_cells_were_made": "A learned potential (a NEP) cooled 6 melts of about 100 atoms (starting temperature 1200 K) at 0.7 K/ps, under 0.3 GPa, and another, PET-MAD, annealed them. VASP, in r²SCAN+rVV10 without spin, then relaxed each glass's atoms and volume at 0 K. The melts were cooled under a load, which was chosen to bring six trial glasses near their measured densities. So fast a quench leaves more disorder than a real glass has, and the composition may really crystallise or unmix.", "cell": "Number 3 of 6. One cell's values scatter about the glass's.", "atoms_in_the_cell": {"Ge": 28, "S": 56, "Se": 16}, "structure": {"method": "A learned potential's quench, last relaxed in r²SCAN+rVV10 by our DFT code.", "cubic_cell_side_angstrom": 14.284, "positions_angstrom": {"Ge": [[10.35, 9.29, 11.06], [12.28, 9.83, 14.12], [1.76, 3.19, 2.67], [9.12, 12.7, 2.83], [2.64, 14.1, 2.59], [0.55, 11.67, 0.78], [4.31, 5.41, 3.72], [9.43, 13.68, 6.09], [13.54, 13.75, 8.56], [12.43, 3.54, 3.76], [3.49, 12.11, 4.55], [12.06, 7.03, 8.75], [2.61, 5.82, 0.88], [4.25, 12.71, 7.89], [7.57, 7.27, 11.93], [1.43, 8.45, 0.31], [1.29, 11.44, 9.85], [4.12, 12.58, 11.2], [5.21, 7.25, 7.93], [10.5, 4.97, 6.32], [2.55, 1.14, 9.21], [12.63, 10.42, 8.61], [3.64, 8.61, 5.43], [10.6, 1.33, 1.66], [10.31, 5.99, 2.79], [7.28, 4.37, 7.56], [8.16, 13.87, 14.07], [8.59, 6.57, 0.33]], "S": [[13.34, 11.65, 13.43], [12.38, 5.26, 2.35], [2.21, 11.83, 7.83], [0.72, 0.99, 7.89], [9.1, 5.79, 12.57], [10.48, 5.5, 8.48], [11.53, 0.48, 8.6], [13.98, 10.46, 2.5], [6.19, 0.13, 13.08], [10.22, 9.75, 13.24], [8.21, 8.9, 10.52], [1.84, 13.6, 4.63], [2.68, 10.89, 11.45], [1.23, 4.06, 0.69], [5.8, 6.22, 11.02], [4.61, 5.08, 1.52], [12.0, 2.38, 0.26], [3.53, 1.83, 2.45], [1.63, 7.31, 2.22], [11.2, 0.75, 6.57], [7.28, 3.62, 9.68], [8.52, 1.52, 0.82], [5.08, 9.26, 7.01], [2.39, 10.45, 0.46], [10.12, 7.74, 1.44], [0.12, 9.58, 9.69], [10.94, 11.13, 9.92], [12.45, 0.82, 13.27], [11.99, 10.19, 2.05], [4.85, 7.58, 3.87], [2.95, 0.2, 11.21], [10.83, 0.53, 12.04], [9.82, 13.15, 12.7], [8.33, 14.28, 4.22], [13.25, 12.0, 7.17], [4.83, 7.77, 10.09], [6.95, 7.93, 13.99], [10.29, 11.62, 5.75], [5.23, 12.25, 5.93], [12.52, 4.12, 5.91], [2.1, 7.44, 6.51], [5.53, 12.03, 9.58], [10.52, 2.41, 3.63], [8.87, 3.46, 6.29], [7.72, 12.18, 1.17], [2.67, 3.3, 9.77], [2.24, 4.71, 4.25], [4.33, 12.65, 2.55], [7.29, 6.6, 7.49], [7.64, 14.11, 7.39], [11.77, 7.6, 10.89], [13.61, 3.99, 9.39], [2.38, 10.2, 4.55], [14.12, 13.02, 10.55], [5.14, 12.63, 13.19], [5.98, 4.09, 4.41]], "Se": [[11.25, 13.36, 1.99], [8.09, 0.11, 9.53], [3.53, 5.79, 6.99], [14.2, 2.0, 3.55], [8.99, 2.24, 9.71], [5.43, 3.38, 6.41], [9.97, 6.84, 4.97], [8.46, 4.78, 1.88], [11.88, 8.73, 7.14], [13.61, 7.98, 13.62], [4.33, 0.77, 7.74], [14.19, 6.02, 8.66], [9.0, 10.76, 4.18], [2.76, 7.06, 13.18], [0.8, 3.56, 10.94], [1.11, 13.95, 0.8]]}}, "density": {"method": "The volume that VASP's r²SCAN+rVV10 gave after the learned potential's quench.", "known_error": "It was about 4% under the measured density in 32 chalcogenide glasses and films.", "g_per_cm3": 2.9}, "thermal_conductivity": {"method": "Calculated by the harmonic theory of Allen and Feldman, in r²SCAN+rVV10 without spin, by our plane-wave PAW DFT code. That relaxed the cell's atoms again at its volume, to 0.003 eV/Å, and found its force constants by perturbation theory, at 300 eV and Γ. They were interpolated to 4×4×4 wavevectors, with the long-ranged forces of the Born charges. A mode's diffusivity sums its couplings to the others by the heat flux, and we gave that sum's delta function a Gaussian's standard deviation of 0.57 meV, which is four spacings of the lower half of the modes. The modes have Bose–Einstein statistics, and the structure is frozen at every temperature. Anharmonicity, the long free paths of sound waves, any electrons' heat and a film's interfaces are left out.", "known_error": "It usually reads low, and it failed its check on changes. For about 35 chalcogenide glasses and films at room temperature, it gave a median of about 0.75 of the measured value, and 0.6 to 1.15 for eight in ten. Most bulk selenides read about 0.7, as did Ge₂Sb₂Te₅, the best-measured film, while one laboratory's films and two Te-rich glasses mostly read high. It followed the changes among bulk Ge–Ga–Se glasses, but among like tellurides it did worse than assuming none. Other temperatures are unchecked, and many such glasses soften or crystallise below 600 K.", "at_300_k_w_per_m_k": 0.17, "along_x_y_and_z_at_300_k_w_per_m_k": [0.155, 0.188, 0.166], "by_temperature_w_per_m_k": {"100 K": 0.136, "150 K": 0.152, "200 K": 0.161, "250 K": 0.167, "300 K": 0.17, "400 K": 0.173, "500 K": 0.175, "600 K": 0.176}}, "dielectric_response": {"method": "Perturbation theory in r²SCAN+rVV10 by our DFT code, on one shifted k-point, with the ions' part from the harmonic modes at Γ. One soft mode can dominate that part in a cell.", "known_error": "These weren't checked against measurements, and defect levels in a quenched cell's gap can inflate them. In 99 chalcogenide cells the electronic constant was a median 6% above that of a method in VASP, and the static one 9%.", "electronic_dielectric_constant": 4.57, "static_dielectric_constant": 6.11, "mean_born_charges_e": {"Ge": 2.49, "S": -1.07, "Se": -0.62}}, "run_times": ["r²SCAN+rVV10 relaxation, perturbation theory with a field and Allen–Feldman sums in our DFT code (100 atoms): 553 s on 16 vCPUs (AMD EPYC)."]}